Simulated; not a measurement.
{"material": "amorphous SiO₂/largely crystalline HfO₂ with an oxide layer of 50% Al and 50% Y", "family": "dipole layers between amorphous silica and largely crystalline hafnia", "design": {"dopant": "Y", "codopant": "Al", "share": 50}, "added_cations_1e14_per_cm2": {"Al": 3.63, "Y": 3.63}, "method": "Learned potentials made this structure. NEP89 quenched the two films, and PET-MAD relaxed them, and then, with every mass set to 25 u, melted the middle of the stack at 5000 K, held it at 3200 K for 4.5 ps, cooled it to 1400 K in 9 ps and then to 100 K, and relaxed it. r²SCAN at 500 eV (PAW, Γ point, dipole correction) then relaxed it for up to 12 steps, towards 0.12 eV/Å. Atoms tagged 0 stayed where the potentials put them, and those tagged 2 moved as one body. The undoped stacks' and crystalline oxides' values were calculated beforehand in the DFT code, with the same PAW files. A threshold shift is the vacuum step of a blank, which is the same stack with a layer of HfO₂, less this stack's.", "check_against_measurements": "This method missed its check: for six elements, differences between mean shifts were 0.32 V off, where 0.25 was allowed and predicting no change gives 0.44. That supports a large change's direction, and not its size. The other quantities are unchecked. Measured with Al alone, in other stacks: +40 mV for each 10¹⁴/cm² (Suarez-Segovia et al., IEEE Electron Device Letters), and +0.12 V for 0.56 nm of its oxide (Zheng et al., IEEE Transactions on Electron Devices, 2022). Measured with Y alone, in other stacks: −0.14 V for 0.1 nm of its oxide, and −0.22 V for 0.7 nm (Zheng et al., IEEE Transactions on Electron Devices, 2022).", "limits": "There is no silicon channel, gate metal or fixed charge, and the layer was put at the interface by hand. The potentials have no explicit long-range electrostatics. PET-MAD's energies favour large dipoles more than r²SCAN's do, so it probably exaggerates differences between layers. The slab's free faces can set its gap. The melt's height is fixed by an assumed volume for each oxide, which the added thickness mostly repeats.", "note": "This is one small glass. Its step scatters from glass to glass by 0.6 to 1.2 V, depending on the layer, so only the mean of many is a prediction. A state's shares are as the DFT code divides it among the atoms, and another division would give other shares.", "zero_of_the_shifts": "The blank only adds HfO₂ to HfO₂, which should shift nothing, yet its vacuum step lies 0.26 ± 0.05 V from that of the stack with no layer, for an unknown cause. So the zero of these shifts is unsure by about that much, and those from the blank were mostly more negative than the measured ones. This layer's mean shift is negative from the blank and positive from the stack with no layer, so the calculation doesn't show which way it moves a threshold.", "threshold_shift_of_all_cells_V": {"mean": -0.181, "standard_error": 0.07, "cells": 128, "mean_from_the_stack_with_no_layer": 0.084}, "r2SCAN": {"vacuum_step_hafnia_less_silica_eV": -0.638, "slab_gap_eV": 4.088, "highest_filled_state_shares": {"O": 0.96, "Si": 0.0, "Hf": 0.04, "Al": 0.0, "Y": 0.0}, "lowest_empty_state_shares": {"O": 0.47, "Si": 0.0, "Hf": 0.51, "Al": 0.0, "Y": 0.01}, "threshold_shift_V": -1.007, "largest_force_left_eV_per_angstrom": 0.104, "dopants": {"Al": {"effective_coordination_number": 4.39, "oxygen_bond_angstrom": 1.793, "share_of_its_oxygens_on_Si": 0.31, "share_of_its_oxygens_on_Hf": 0.56}, "Y": {"effective_coordination_number": 5.26, "oxygen_bond_angstrom": 2.274, "share_of_its_oxygens_on_Si": 0.18, "share_of_its_oxygens_on_Hf": 0.76}}, "Si_O_Si_bridges": 42, "oxygens_on_one_Si": 11, "O_O_bonds": 0}, "structure_from_the_learned_potentials": {"cell_angstrom": [10.5, 10.5, 28.0], "elements": "O Si Si O O Si Si O O Si O O Si O O O O O Si O O O O O O O O O Si O O Si O O O Si Si O O O Si O O O Si O O Si O O Si Si Si O Si O O O O Si O O Si Si Si O Si Si O O O O O O Hf O Hf Hf O O O O Hf Hf O Hf O O O O O O Hf Hf O O Hf Hf O O Hf O O Hf Hf O O O O Hf Hf O O Hf O O Hf O O O O O Hf O O Hf O Hf O Hf O O O O Hf O O O Hf O O O O Hf Al Y O O Al O O O O O Y O Al O O O Al O Y Y", "tags": "01110100000101101000111101010101000000001111011110100011100101011101100111221122212122111222121122112212222111121121112212121211122222121122112111111111111111111111", "positions_angstrom": [[0.079, 10.281, 7.464], [9.294, 3.048, 13.385], [7.22, 6.032, 10.167], [0.775, 3.549, 9.635], [1.404, 2.57, 7.26], [7.191, 3.265, 8.88], [5.028, 10.358, 6.828], [2.867, 2.865, 5.15], [10.083, 4.404, 7.484], [9.795, 4.608, 5.872], [2.537, 8.238, 8.232], [7.037, 1.091, 12.21], [1.362, 2.436, 5.639], [9.945, 8.404, 11.622], [4.909, 0.35, 10.938], [9.0, 10.304, 5.305], [8.53, 6.977, 9.944], [5.268, 10.115, 8.408], [1.043, 3.939, 8.06], [8.203, 4.44, 5.521], [8.641, 9.516, 9.456], [3.989, 8.517, 10.237], [10.416, 1.076, 9.661], [0.745, 9.292, 9.632], [4.459, 1.349, 6.525], [2.823, 0.302, 9.372], [0.972, 0.906, 5.248], [4.288, 6.576, 11.96], [0.024, 10.211, 5.827], [0.493, 6.212, 12.633], [4.045, 9.175, 6.295], [5.854, 1.671, 11.262], [6.815, 3.069, 7.304], [0.403, 8.743, 5.305], [2.076, 5.134, 7.665], [9.358, 0.05, 8.516], [3.682, 5.298, 7.887], [0.218, 3.483, 5.112], [10.279, 6.094, 5.422], [7.656, 1.917, 5.186], [4.464, 6.942, 10.425], [1.936, 8.43, 12.456], [9.755, 2.821, 11.796], [4.956, 2.784, 11.957], [0.621, 7.326, 6.046], [3.841, 5.724, 9.462], [7.874, 3.71, 13.696], [4.265, 10.028, 9.711], [7.438, 8.836, 11.665], [2.228, 7.192, 5.835], [1.398, 0.174, 10.141], [4.264, 2.882, 5.996], [7.805, 0.562, 6.05], [8.265, 0.832, 7.595], [10.016, 2.683, 10.214], [6.298, 2.301, 9.806], [7.073, 4.855, 9.072], [6.435, 10.212, 6.046], [4.238, 3.925, 7.254], [0.814, 7.523, 11.746], [4.31, 6.599, 7.134], [1.175, 6.939, 10.223], [3.308, 7.849, 6.844], [10.284, 5.817, 14.023], [1.128, 7.884, 8.907], [8.717, 2.894, 9.328], [7.058, 3.302, 5.733], [8.617, 8.417, 10.694], [5.995, 7.039, 9.932], [5.545, 3.432, 5.117], [0.199, 7.421, 7.63], [9.634, 1.74, 14.276], [9.508, 7.182, 19.191], [6.986, 0.46, 15.141], [4.09, 3.678, 21.362], [0.208, 3.68, 22.837], [2.221, 10.075, 16.921], [8.29, 7.762, 15.674], [5.505, 5.432, 20.88], [2.976, 5.427, 21.074], [2.65, 0.176, 22.885], [6.503, 8.137, 16.75], [6.753, 1.926, 22.463], [5.038, 8.292, 15.282], [8.227, 5.428, 21.075], [6.754, 8.926, 22.463], [1.406, 8.228, 17.455], [9.165, 9.178, 16.984], [5.172, 3.003, 14.801], [7.899, 7.176, 22.886], [5.459, 3.68, 22.835], [5.502, 1.93, 20.877], [3.314, 3.306, 17.692], [1.505, 8.925, 22.464], [5.844, 5.641, 14.24], [9.39, 3.677, 19.164], [1.504, 5.426, 22.465], [4.091, 7.178, 21.364], [4.305, 7.159, 19.189], [8.185, 5.901, 16.694], [1.504, 1.927, 22.463], [0.208, 0.18, 22.836], [2.044, 4.191, 16.378], [9.341, 3.677, 21.363], [9.34, 7.179, 21.363], [0.208, 7.182, 22.839], [0.254, 1.931, 20.879], [1.352, 0.044, 18.633], [9.426, 0.199, 19.297], [8.898, 0.545, 15.948], [7.406, 9.931, 13.333], [2.977, 8.926, 21.075], [2.938, 1.517, 16.616], [8.382, 5.505, 18.644], [7.9, 0.176, 22.885], [1.737, 2.882, 18.744], [5.74, 8.479, 18.662], [4.253, 3.927, 19.351], [2.649, 7.174, 22.887], [2.976, 1.929, 21.074], [6.78, 6.766, 19.0], [8.226, 8.928, 21.075], [2.557, 10.16, 13.274], [2.65, 3.676, 22.888], [8.026, 1.674, 17.424], [9.34, 0.178, 21.362], [5.978, 0.024, 18.809], [6.598, 1.91, 18.754], [5.288, 2.397, 17.369], [4.089, 0.178, 21.362], [5.458, 0.182, 22.835], [0.255, 5.432, 20.88], [8.226, 1.928, 21.073], [5.458, 7.181, 22.838], [10.403, 8.978, 18.704], [0.254, 8.931, 20.879], [1.619, 10.149, 14.99], [3.027, 1.655, 13.823], [6.755, 5.426, 22.464], [5.505, 8.93, 20.88], [4.138, 9.312, 16.87], [6.755, 4.229, 18.529], [7.9, 3.676, 22.887], [0.05, 1.949, 18.723], [7.313, 5.344, 13.302], [1.36, 2.488, 15.137], [4.456, 9.792, 14.076], [7.264, 5.401, 11.618], [4.161, 5.867, 13.526], [0.352, 6.527, 15.334], [10.406, 4.144, 14.032], [3.601, 7.006, 14.842], [4.512, 5.225, 17.207], [6.766, 8.21, 14.273], [4.921, 1.086, 15.564], [8.691, 6.303, 14.012], [5.287, 5.438, 18.985], [8.986, 9.456, 14.468], [0.12, 1.438, 16.708], [1.561, 0.521, 11.675], [4.079, 3.043, 13.402], [3.16, 4.476, 13.6], [2.217, 6.353, 16.427], [6.21, 4.337, 16.155]]}, "structure_after_r2SCAN": {"cell_angstrom": [10.5, 10.5, 28.0], "elements": "O Si Si O O Si Si O O Si O O Si O O O O O Si O O O O O O O O O Si O O Si O O O Si Si O O O Si O O O Si O O Si O O Si Si Si O Si O O O O Si O O Si Si Si O Si Si O O O O O O Hf O Hf Hf O O O O Hf Hf O Hf O O O O O O Hf Hf O O Hf Hf O O Hf O O Hf Hf O O O O Hf Hf O O Hf O O Hf O O O O O Hf O O Hf O Hf O Hf O O O O Hf O O O Hf O O O O Hf Al Y O O Al O O O O O Y O Al O O O Al O Y Y", "tags": "01110100000101101000111101010101000000001111011110100011100101011101100111221122212122111222121122112212222111121121112212121211122222121122112111111111111111111111", "positions_angstrom": [[0.079, 10.281, 7.464], [9.158, 2.933, 13.293], [7.16, 6.014, 10.089], [0.775, 3.527, 9.626], [1.404, 2.57, 7.26], [7.173, 3.24, 8.867], [5.028, 10.358, 6.828], [2.867, 2.865, 5.15], [10.083, 4.404, 7.484], [9.795, 4.608, 5.872], [2.537, 8.238, 8.232], [7.055, 1.025, 12.11], [1.362, 2.436, 5.639], [9.87, 8.268, 11.553], [4.88, 0.313, 10.927], [9.0, 10.304, 5.305], [8.48, 6.919, 9.806], [5.268, 10.115, 8.408], [1.043, 3.939, 8.06], [8.203, 4.44, 5.521], [8.645, 9.476, 9.403], [3.954, 8.508, 10.234], [10.393, 1.058, 9.627], [0.732, 9.256, 9.626], [4.459, 1.349, 6.525], [2.806, 0.282, 9.335], [0.972, 0.906, 5.248], [4.268, 6.554, 11.929], [0.024, 10.211, 5.827], [0.419, 6.059, 12.543], [4.045, 9.175, 6.295], [5.856, 1.619, 11.203], [6.815, 3.069, 7.304], [0.403, 8.743, 5.305], [2.076, 5.134, 7.665], [9.358, 0.05, 8.516], [3.682, 5.298, 7.887], [0.218, 3.483, 5.112], [10.279, 6.094, 5.422], [7.656, 1.917, 5.186], [4.437, 6.934, 10.401], [1.863, 8.288, 12.366], [9.686, 2.762, 11.727], [4.963, 2.743, 11.875], [0.621, 7.326, 6.046], [3.811, 5.706, 9.46], [7.744, 3.614, 13.587], [4.245, 10.01, 9.692], [7.353, 8.742, 11.511], [2.228, 7.192, 5.835], [1.379, 0.142, 10.097], [4.264, 2.882, 5.996], [7.805, 0.562, 6.05], [8.265, 0.832, 7.595], [9.997, 2.671, 10.165], [6.306, 2.22, 9.746], [6.974, 4.818, 9.033], [6.435, 10.212, 6.046], [4.238, 3.925, 7.254], [0.732, 7.386, 11.68], [4.31, 6.599, 7.134], [1.134, 6.856, 10.157], [3.308, 7.849, 6.844], [10.209, 5.664, 13.937], [1.127, 7.86, 8.896], [8.714, 2.912, 9.274], [7.058, 3.302, 5.733], [8.572, 8.337, 10.594], [5.945, 7.032, 9.853], [5.545, 3.432, 5.117], [0.199, 7.421, 7.63], [9.481, 1.594, 14.124], [9.31, 7.016, 18.971], [6.859, 0.297, 14.99], [3.88, 3.497, 21.134], [-0.002, 3.5, 22.609], [2.108, 9.858, 16.771], [8.174, 7.594, 15.519], [5.296, 5.252, 20.652], [2.766, 5.247, 20.846], [2.44, -0.004, 22.657], [6.395, 7.951, 16.564], [6.544, 1.746, 22.235], [4.954, 8.078, 15.096], [8.018, 5.247, 20.847], [6.545, 8.746, 22.235], [1.283, 8.042, 17.315], [9.056, 9.007, 16.78], [5.053, 2.845, 14.685], [7.69, 6.996, 22.659], [5.249, 3.5, 22.607], [5.293, 1.75, 20.649], [3.169, 3.098, 17.492], [1.295, 8.745, 22.236], [5.729, 5.53, 14.151], [9.194, 3.494, 18.951], [1.295, 5.246, 22.237], [3.882, 6.997, 21.136], [4.1, 6.967, 18.948], [8.03, 5.717, 16.508], [1.295, 1.746, 22.235], [-0.001, -0.0, 22.608], [1.946, 3.992, 16.155], [9.132, 3.497, 21.135], [9.131, 6.999, 21.135], [-0.002, 7.002, 22.611], [0.044, 1.751, 20.651], [1.179, -0.121, 18.428], [9.242, 0.018, 19.069], [8.781, 0.384, 15.782], [7.291, 9.796, 13.2], [2.767, 8.746, 20.847], [2.814, 1.295, 16.471], [8.205, 5.332, 18.462], [7.69, -0.004, 22.657], [1.56, 2.712, 18.518], [5.55, 8.294, 18.448], [4.052, 3.781, 19.134], [2.44, 6.994, 22.659], [2.766, 1.749, 20.846], [6.592, 6.592, 18.8], [8.017, 8.748, 20.847], [2.507, 10.002, 13.164], [2.441, 3.496, 22.66], [7.905, 1.545, 17.226], [9.13, -0.002, 21.134], [5.895, -0.173, 18.588], [6.49, 1.715, 18.589], [5.152, 2.191, 17.233], [3.88, -0.002, 21.134], [5.248, 0.001, 22.608], [0.046, 5.252, 20.652], [8.017, 1.748, 20.845], [5.248, 7.0, 22.61], [10.245, 8.796, 18.509], [0.045, 8.75, 20.651], [1.526, 10.002, 14.839], [2.988, 1.492, 13.698], [6.545, 5.246, 22.236], [5.295, 8.75, 20.652], [4.032, 9.082, 16.707], [6.58, 4.057, 18.354], [7.691, 3.496, 22.659], [-0.124, 1.784, 18.514], [7.209, 5.259, 13.217], [1.243, 2.285, 14.968], [4.4, 9.611, 13.918], [7.207, 5.392, 11.54], [4.046, 5.72, 13.416], [0.291, 6.351, 15.245], [10.283, 3.998, 13.957], [3.461, 6.84, 14.717], [4.37, 5.051, 17.0], [6.688, 8.035, 14.094], [4.801, 0.907, 15.427], [8.626, 6.171, 13.894], [5.106, 5.268, 18.775], [8.877, 9.331, 14.28], [-0.014, 1.279, 16.508], [1.512, 0.463, 11.632], [3.995, 2.904, 13.273], [3.062, 4.328, 13.39], [2.165, 6.158, 16.366], [6.112, 4.153, 16.019]]}, "run_times": ["melt and quench of 2 cells with the learned potential PET-MAD, 64 runs (164 atoms): 1,967 to 5,320 s each on 4 vCPUs (AMD EPYC, Intel Xeon).", "r²SCAN relaxation, 128 runs (164 atoms): 101 to 835 s each on 16 vCPUs (AMD EPYC, Intel Xeon).", "HSE06 single point, 4 runs (164 atoms): 487 to 615 s each on 16 vCPUs (AMD EPYC)."]}